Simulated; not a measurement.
{"material": "PdSn on 3C-SiC(001)", "family": "contacts to silicon carbide", "design": {"semiconductor": "3C-SiC", "face": "(001)", "contact": "PdSn"}, "name": "PdSn on 3C-SiC(001)", "semiconductor": "3C-SiC", "semiconductor_face": "(001)", "contact": "PdSn", "contact_structure": "relaxed from COD 9008938", "contact_space_group": "Pnma", "spin": "none, so any magnetic order is left out", "terminating_element": null, "segregated_element": null, "method": "Periodic cells of alternating semiconductor and contact, each with two interfaces and its own orientation of the contact, which takes the strain. The learned potential PET-MAD chose each cell's endings and arrangement. Our DFT code then relaxed all but the semiconductor's middle in r²SCAN (PAW, 480 eV). A barrier joins r²SCAN's Fermi level to the bulk's HSE06 band edges through the electrostatic potential in that middle, with spin–orbit coupling in the valence edge. It and the interface energy are means of the cell's two interfaces. The interface energy is against the bulk semiconductor and the strained contact, whose strain energy is the learned potential's, at the chemical potentials given, which are in the middle of any range that is left free, and against the pure element for any added atoms. That with no reservoir has each cell at the potentials that favour it least, of those that the two crystals allow. A relaxation has settled once its forces are under 0.12 eV/Å and the next step promises under 0.03 eV, or once they are under 0.35 eV/Å and two steps have gained under 0.03 eV.", "check_against_measurements": {"summary": "This method failed its comparison with measurements on such contacts. Against 8 published barriers of cleanly laid or reacted contacts on bare 6H-SiC, it was 0.39 eV off (root mean square), and 0.18 eV too high on average. Seven more, on oxygen-covered 3C-SiC, were 0.71 eV too low. Over all 15, the difference between two contacts was 0.51 eV off, which is worse than the 0.41 eV of predicting none, and had the right sign in only 12 of 23 pairs that differ by 0.2 eV or more. Most compounds, and interface energies, are unchecked. The calculated gaps are 0.11 to 0.14 eV under the measured ones in Hara's thesis (Kyoto University). So these values are this method's, and aren't known to be a real contact's.", "properties": {}}, "notes": ["every interface is clean and at 0 K; the search lets the outer 3 to 4 Å of each crystal mix, which for a reactive metal can take up most or all of the contact, as that may be only 11 Å thick", "the search is short and can miss the lowest arrangement, and the barriers have no image lowering or band bending", "the k-mesh is shifted to leave out the zone's centre, so states at a band's very edge aren't sampled; a negative barrier means that the Fermi level lies in the band, and its size is rough", "VASP supplied the band edges' small steps from the k-mesh to the true extrema, and the spin–orbit shift"], "electron_barrier_eV": 0.6, "hole_barrier_eV": 1.62, "hse06_band_gap_eV": 2.22, "interface_energy_J_per_m2": 1.61, "interface_energy_with_no_reservoir_J_per_m2": 2.09, "values_are": "means over the cells", "cells_without_a_result": 0, "barrier_standard_error_eV": 0.19, "barrier_standard_error_is": "from the 0.27 eV by which such a contact's cells usually scatter", "chemical_potentials_against_the_elements_eV": {"Si": -0.36, "C": -0.36, "Pd": -0.57, "Sn": -0.57}, "cells": [{"contact_face": "(001)", "contact_strains_percent": [4.5, 0.4], "area_angstrom2": 75.8, "formula": "C72Pd30Si80Sn24", "electron_barrier_eV": 0.78, "hole_barrier_eV": 1.44, "interface_energy_J_per_m2": 1.6, "k_mesh": [4, 2, 1], "largest_force_eV_per_angstrom": 0.035, "relaxation_settled": true, "thickest_mixed_layer_angstrom": 0.0, "contact_atoms": 54, "contact_atoms_over_3.6_angstrom_from_the_semiconductors": 36, "structure_from_the_learned_potential": {"lattice_angstrom": [[6.157, 0.0, 0.0], [0.0, 12.314, 0.0], [-0.294, -5.87, 35.769]], "species": ["Pd", "Pd", "Pd", "Sn", "Sn", "Sn", "Sn", "Sn", "Sn", "Pd", "Pd", "Pd", "Pd", "Pd", "Pd", "Si", "Si", "Si", "Si", "Si", "Si", "Si", "Si", "C", "C", "C", "C", "C", "C", "C", "C", "Si", "Si", "Si", "Si", "Si", "Si", "Si", "Si", "C", "C", "C", "C", "C", "C", "C", "C", "Si", "Si", "Si", "Si", "Si", "Si", "Si", "Si", "C", "C", "C", "C", "C", "C", "C", "C", "Si", "Si", "Si", "Si", "Si", "Si", "Si", "Si", "C", "C", "C", "C", "C", "C", "C", "C", "Si", "Si", "Si", "Si", "Si", "Si", "Si", "Si", "C", "C", "C", "C", "C", "C", "C", "C", "Si", "Si", "Si", "Si", "Si", "Si", "Si", "Si", "C", "C", "C", "C", "C", "C", "C", "C", "Si", "Si", "Si", "Si", "Si", "Si", "Si", "Si", "C", "C", "C", "C", "C", "C", "C", "C", "Si", "Si", "Si", "Si", "Si", "Si", "Si", "Si", "C", "C", "C", "C", "C", "C", "C", "C", "Si", "Si", "Si", "Si", "Si", "Si", "Si", "Si", "C", "C", "C", "C", "C", "C", "C", "C", "Si", "Si", "Si", "Si", "Si", "Si", "Si", "Si", "Pd", "Pd", "Pd", "Pd", "Pd", "Pd", "Sn", "Sn", "Sn", "Sn", "Sn", "Sn", "Pd", "Pd", "Pd", "Pd", "Pd", "Pd", "Sn", "Sn", "Sn", "Sn", "Sn", "Sn", "Pd", "Pd", "Pd", "Pd", "Pd", "Pd", "Sn", "Sn", "Sn", "Sn", "Sn", "Sn", "Pd", "Pd", "Pd"], "cartesian_positions_angstrom": [[-0.0, 9.909, -15.059], [0.03, 5.814, -15.125], [6.099, 1.687, -14.956], [1.718, 3.819, -14.459], [1.735, 7.864, -14.487], [1.635, 11.84, -14.169], [4.283, 5.934, -13.363], [4.4, 9.857, -13.112], [4.459, 1.774, -12.836], [1.651, 1.728, -12.65], [6.116, 7.728, -12.299], [0.019, 4.337, -12.231], [3.002, 7.812, -12.094], [3.054, 4.074, -12.025], [3.063, 11.714, -11.808], [1.278, 10.819, -10.376], [4.66, 7.712, -10.38], [4.679, 4.571, -10.366], [1.416, 7.714, -10.37], [1.467, 4.592, -10.36], [4.903, 10.814, -10.346], [1.229, 1.548, -10.331], [4.994, 1.531, -10.248], [4.616, 6.148, -9.308], [1.515, 6.158, -9.293], [4.628, 9.253, -9.289], [1.517, 9.26, -9.289], [1.532, 0.013, -9.24], [1.534, 3.078, -9.234], [4.646, 0.002, -9.223], [4.633, 3.073, -9.23], [3.072, 9.254, -8.218], [3.07, 6.157, -8.213], [3.08, 0.006, -8.185], [6.145, 6.156, -8.184], [3.078, 3.069, -8.175], [6.155, 9.242, -8.169], [0.011, 3.087, -8.129], [0.019, 0.004, -8.114], [3.075, 7.703, -7.122], [3.076, 4.626, -7.1], [3.078, 10.775, -7.097], [6.152, 7.696, -7.095], [3.081, 1.538, -7.078], [6.153, 4.635, -7.073], [0.001, 10.767, -7.061], [0.004, 1.548, -7.045], [1.541, 7.698, -6.005], [4.61, 7.699, -6.004], [1.542, 4.627, -5.992], [4.611, 4.626, -5.991], [4.611, 10.772, -5.988], [1.547, 10.77, -5.987], [4.614, 1.541, -5.977], [1.549, 1.541, -5.976], [1.542, -0.003, -4.896], [1.542, 3.086, -4.898], [1.541, 6.164, -4.904], [1.541, 9.232, -4.903], [4.616, -0.003, -4.897], [4.615, 3.085, -4.899], [4.613, 6.164, -4.904], [4.614, 9.233, -4.904], [3.079, 9.236, -3.81], [3.079, 0.0, -3.81], [3.079, 3.079, -3.81], [3.079, 6.157, -3.81], [6.157, 9.236, -3.81], [6.157, 0.0, -3.81], [6.157, 3.079, -3.81], [0.0, 6.157, -3.81], [3.079, 10.775, -2.721], [3.079, 1.539, -2.721], [3.079, 4.618, -2.721], [3.079, 7.696, -2.721], [6.157, 10.775, -2.721], [6.157, 1.539, -2.721], [6.157, 4.618, -2.721], [0.0, 7.696, -2.721], [4.618, 7.696, -1.633], [4.618, 10.775, -1.633], [4.618, 1.539, -1.633], [4.618, 4.618, -1.633], [1.539, 7.696, -1.633], [1.539, 10.775, -1.633], [1.539, 1.539, -1.633], [1.539, 4.618, -1.633], [4.618, 9.236, -0.544], [4.618, 0.0, -0.544], [4.618, 3.079, -0.544], [4.618, 6.157, -0.544], [1.539, 9.236, -0.544], [1.539, 0.0, -0.544], [1.539, 3.079, -0.544], [1.539, 6.157, -0.544], [0.0, 6.157, 0.544], [0.0, 9.236, 0.544], [0.0, 0.0, 0.544], [0.0, 3.079, 0.544], [3.079, 6.157, 0.544], [3.079, 9.236, 0.544], [3.079, 0.0, 0.544], [3.079, 3.079, 0.544], [0.0, 7.696, 1.633], [0.0, 10.775, 1.633], [0.0, 1.539, 1.633], [0.0, 4.618, 1.633], [3.079, 7.696, 1.633], [3.079, 10.775, 1.633], [3.079, 1.539, 1.633], [3.079, 4.618, 1.633], [1.539, 4.618, 2.721], [1.539, 7.696, 2.721], [1.539, 10.775, 2.721], [1.539, 1.539, 2.721], [4.618, 4.618, 2.721], [4.618, 7.696, 2.721], [4.618, 10.775, 2.721], [4.618, 1.539, 2.721], [1.539, 6.157, 3.81], [1.539, 9.236, 3.81], [1.539, 0.0, 3.81], [1.539, 3.079, 3.81], [4.618, 6.157, 3.81], [4.618, 9.236, 3.81], [4.618, 0.0, 3.81], [4.618, 3.079, 3.81], [3.079, 3.078, 4.896], [3.08, 6.167, 4.904], [3.08, 9.222, 4.906], [3.077, -0.002, 4.891], [6.156, 3.075, 4.901], [6.159, 6.159, 4.904], [6.158, 9.231, 4.905], [-0.001, -0.001, 4.898], [3.075, 10.768, 5.971], [3.083, 4.627, 5.975], [3.069, 1.533, 5.982], [6.154, 10.774, 5.99], [6.15, 1.533, 5.992], [0.004, 4.618, 5.992], [0.008, 7.694, 6.01], [3.088, 7.692, 6.033], [1.551, 10.779, 7.065], [4.599, 10.775, 7.065], [1.558, 4.618, 7.068], [4.61, 4.621, 7.071], [4.604, 1.526, 7.076], [1.533, 1.53, 7.082], [1.531, 7.692, 7.128], [4.648, 7.69, 7.131], [4.585, 3.069, 8.134], [1.553, 3.073, 8.143], [1.54, -0.003, 8.162], [4.571, 12.306, 8.161], [1.544, 9.254, 8.183], [4.633, 9.25, 8.192], [1.548, 6.136, 8.201], [4.655, 6.141, 8.214], [6.142, 3.304, 9.169], [6.13, 12.097, 9.216], [0.008, 9.657, 9.239], [3.094, 9.253, 9.27], [3.075, 3.055, 9.262], [3.1, 6.145, 9.275], [3.055, 12.291, 9.303], [0.033, 5.737, 9.307], [5.815, 1.599, 10.827], [3.138, 7.685, 11.025], [3.148, 4.602, 11.032], [2.856, 1.554, 11.099], [2.973, 10.71, 11.126], [0.542, 6.255, 11.602], [0.728, 8.904, 11.687], [0.839, 3.636, 11.974], [0.799, 11.965, 12.112], [4.403, 6.098, 12.987], [4.554, 1.954, 13.255], [4.529, 10.218, 13.272], [2.672, 8.214, 13.732], [2.79, 12.263, 13.856], [2.804, 3.972, 13.826], [5.806, 8.056, 14.31], [5.848, 12.235, 14.656], [5.807, 4.137, 14.468], [1.472, 10.154, 15.134], [1.47, 2.011, 15.087], [1.507, 6.112, 15.022], [3.881, 8.13, 16.241], [3.836, 12.239, 16.417], [3.875, 4.083, 16.351], [5.653, 10.138, 16.912], [5.663, 2.025, 16.873], [5.692, 6.124, 16.86], [2.595, 10.143, 17.68], [2.58, 2.026, 17.659], [2.615, 6.134, 17.648], [0.8, 8.115, 18.291], [0.772, 12.246, 18.117], [0.811, 4.094, 18.187], [4.542, 10.115, 19.5], [4.556, 2.033, 19.436], [4.553, 6.126, 19.504], [2.68, 8.07, 20.224], [2.763, 12.239, 19.926], [2.743, 4.102, 20.098]]}, "structure_relaxed_in_r2scan": {"lattice_angstrom": [[6.157, 0.0, 0.0], [0.0, 12.314, 0.0], [-0.325, -5.726, 35.646]], "species": ["Pd", "Pd", "Pd", "Sn", "Sn", "Sn", "Sn", "Sn", "Sn", "Pd", "Pd", "Pd", "Pd", "Pd", "Pd", "Si", "Si", "Si", "Si", "Si", "Si", "Si", "Si", "C", "C", "C", "C", "C", "C", "C", "C", "Si", "Si", "Si", "Si", "Si", "Si", "Si", "Si", "C", "C", "C", "C", "C", "C", "C", "C", "Si", "Si", "Si", "Si", "Si", "Si", "Si", "Si", "C", "C", "C", "C", "C", "C", "C", "C", "Si", "Si", "Si", "Si", "Si", "Si", "Si", "Si", "C", "C", "C", "C", "C", "C", "C", "C", "Si", "Si", "Si", "Si", "Si", "Si", "Si", "Si", "C", "C", "C", "C", "C", "C", "C", "C", "Si", "Si", "Si", "Si", "Si", "Si", "Si", "Si", "C", "C", "C", "C", "C", "C", "C", "C", "Si", "Si", "Si", "Si", "Si", "Si", "Si", "Si", "C", "C", "C", "C", "C", "C", "C", "C", "Si", "Si", "Si", "Si", "Si", "Si", "Si", "Si", "C", "C", "C", "C", "C", "C", "C", "C", "Si", "Si", "Si", "Si", "Si", "Si", "Si", "Si", "C", "C", "C", "C", "C", "C", "C", "C", "Si", "Si", "Si", "Si", "Si", "Si", "Si", "Si", "Pd", "Pd", "Pd", "Pd", "Pd", "Pd", "Sn", "Sn", "Sn", "Sn", "Sn", "Sn", "Pd", "Pd", "Pd", "Pd", "Pd", "Pd", "Sn", "Sn", "Sn", "Sn", "Sn", "Sn", "Pd", "Pd", "Pd", "Pd", "Pd", "Pd", "Sn", "Sn", "Sn", "Sn", "Sn", "Sn", "Pd", "Pd", "Pd"], "cartesian_positions_angstrom": [[0.044, 9.78, -15.135], [0.015, 5.691, -15.063], [6.079, 1.595, -14.922], [1.715, 3.716, -14.416], [1.75, 7.742, -14.483], [1.587, 11.726, -14.191], [4.256, 5.944, -13.3], [4.542, 9.899, -13.168], [4.382, 1.386, -12.824], [1.693, 1.628, -12.663], [6.124, 7.723, -12.274], [0.062, 4.336, -12.211], [3.016, 7.936, -12.116], [3.044, 4.017, -12.019], [3.01, 11.482, -11.886], [1.263, 10.781, -10.376], [4.634, 7.719, -10.363], [4.692, 4.581, -10.37], [1.462, 7.71, -10.356], [1.473, 4.589, -10.34], [4.903, 10.801, -10.344], [1.27, 1.552, -10.329], [5.023, 1.55, -10.276], [4.618, 6.15, -9.308], [1.521, 6.15, -9.291], [4.62, 9.251, -9.277], [1.501, 9.239, -9.267], [1.531, 0.005, -9.251], [1.549, 3.083, -9.221], [4.644, 0.013, -9.251], [4.644, 3.083, -9.235], [3.063, 9.254, -8.213], [3.074, 6.155, -8.204], [3.08, 0.002, -8.207], [6.147, 6.156, -8.183], [3.091, 3.068, -8.173], [6.147, 9.233, -8.161], [0.017, 3.093, -8.125], [0.017, 0.001, -8.13], [3.074, 7.701, -7.114], [3.083, 4.622, -7.093], [3.079, 10.78, -7.099], [6.148, 7.69, -7.086], [3.086, 1.532, -7.087], [6.157, 4.635, -7.066], [-0.002, 10.769, -7.064], [0.004, 1.545, -7.054], [1.54, 7.696, -6.002], [4.606, 7.696, -5.999], [1.548, 4.625, -5.989], [4.613, 4.625, -5.986], [4.61, 10.774, -5.991], [1.547, 10.774, -5.992], [4.614, 1.538, -5.984], [1.552, 1.538, -5.985], [1.542, -0.002, -4.898], [1.543, 3.082, -4.901], [1.543, 6.162, -4.902], [1.542, 9.233, -4.905], [4.616, -0.002, -4.898], [4.615, 3.081, -4.9], [4.614, 6.161, -4.9], [4.614, 9.233, -4.904], [3.079, 9.236, -3.81], [3.079, 0.0, -3.81], [3.079, 3.079, -3.81], [3.079, 6.157, -3.81], [6.157, 9.236, -3.81], [6.157, 0.0, -3.81], [6.157, 3.079, -3.81], [0.0, 6.157, -3.81], [3.079, 10.775, -2.721], [3.079, 1.539, -2.721], [3.079, 4.618, -2.721], [3.079, 7.696, -2.721], [6.157, 10.775, -2.721], [6.157, 1.539, -2.721], [6.157, 4.618, -2.721], [0.0, 7.696, -2.721], [4.618, 7.696, -1.633], [4.618, 10.775, -1.633], [4.618, 1.539, -1.633], [4.618, 4.618, -1.633], [1.539, 7.696, -1.633], [1.539, 10.775, -1.633], [1.539, 1.539, -1.633], [1.539, 4.618, -1.633], [4.618, 9.236, -0.544], [4.618, 0.0, -0.544], [4.618, 3.079, -0.544], [4.618, 6.157, -0.544], [1.539, 9.236, -0.544], [1.539, 0.0, -0.544], [1.539, 3.079, -0.544], [1.539, 6.157, -0.544], [0.0, 6.157, 0.544], [0.0, 9.236, 0.544], [0.0, 0.0, 0.544], [0.0, 3.079, 0.544], [3.079, 6.157, 0.544], [3.079, 9.236, 0.544], [3.079, 0.0, 0.544], [3.079, 3.079, 0.544], [0.0, 7.696, 1.633], [0.0, 10.775, 1.633], [0.0, 1.539, 1.633], [0.0, 4.618, 1.633], [3.079, 7.696, 1.633], [3.079, 10.775, 1.633], [3.079, 1.539, 1.633], [3.079, 4.618, 1.633], [1.539, 4.618, 2.721], [1.539, 7.696, 2.721], [1.539, 10.775, 2.721], [1.539, 1.539, 2.721], [4.618, 4.618, 2.721], [4.618, 7.696, 2.721], [4.618, 10.775, 2.721], [4.618, 1.539, 2.721], [1.539, 6.157, 3.81], [1.539, 9.236, 3.81], [1.539, 0.0, 3.81], [1.539, 3.079, 3.81], [4.618, 6.157, 3.81], [4.618, 9.236, 3.81], [4.618, 0.0, 3.81], [4.618, 3.079, 3.81], [3.078, 3.074, 4.897], [3.08, 6.169, 4.903], [3.08, 9.222, 4.906], [3.078, 0.0, 4.895], [6.156, 3.073, 4.903], [6.158, 6.159, 4.904], [6.158, 9.234, 4.907], [-0.001, -0.001, 4.903], [3.078, 10.769, 5.973], [3.081, 4.625, 5.966], [3.072, 1.533, 5.988], [6.157, 10.776, 5.999], [6.153, 1.531, 5.999], [0.001, 4.615, 5.988], [0.005, 7.696, 6.002], [3.085, 7.694, 6.026], [1.558, 10.776, 7.075], [4.599, 10.772, 7.071], [1.557, 4.618, 7.058], [4.606, 4.622, 7.061], [4.607, 1.528, 7.086], [1.536, 1.529, 7.092], [1.526, 7.693, 7.119], [4.646, 7.69, 7.121], [4.582, 3.076, 8.134], [1.559, 3.077, 8.139], [1.55, -0.006, 8.179], [4.576, 12.305, 8.168], [1.55, 9.248, 8.185], [4.629, 9.243, 8.192], [1.546, 6.138, 8.178], [4.64, 6.141, 8.193], [6.148, 3.307, 9.162], [6.133, 12.098, 9.234], [0.008, 9.634, 9.224], [3.093, 9.201, 9.281], [3.072, 3.09, 9.26], [3.088, 6.161, 9.26], [3.068, 12.305, 9.308], [0.023, 5.741, 9.252], [5.888, 1.623, 10.865], [3.087, 7.653, 11.058], [3.138, 4.625, 11.05], [2.897, 1.567, 11.109], [2.963, 10.72, 11.12], [0.448, 6.323, 11.526], [0.734, 8.969, 11.729], [0.813, 3.721, 11.978], [0.808, 11.965, 12.118], [4.368, 6.13, 13.027], [4.556, 1.992, 13.262], [4.522, 10.24, 13.303], [2.662, 8.216, 13.733], [2.802, 12.291, 13.84], [2.8, 4.018, 13.801], [5.824, 8.052, 14.288], [5.832, 12.276, 14.61], [5.797, 4.163, 14.443], [1.492, 10.201, 15.102], [1.493, 2.025, 15.059], [1.513, 6.122, 15.052], [3.878, 8.159, 16.223], [3.818, 12.258, 16.392], [3.841, 4.104, 16.32], [5.638, 10.191, 16.831], [5.631, 2.036, 16.764], [5.667, 6.125, 16.804], [2.56, 10.172, 17.637], [2.56, 2.032, 17.612], [2.578, 6.174, 17.612], [0.764, 8.157, 18.212], [0.723, 12.279, 18.059], [0.81, 4.082, 18.047], [4.529, 10.174, 19.403], [4.564, 2.028, 19.327], [4.546, 6.169, 19.394], [2.667, 8.111, 20.142], [2.723, 12.262, 19.873], [2.727, 4.151, 20.01]]}}, {"contact_face": "(010)", "contact_strains_percent": [0.4, -4.6], "area_angstrom2": 37.9, "formula": "C36Pd16Si40Sn16", "electron_barrier_eV": 0.42, "hole_barrier_eV": 1.81, "interface_energy_J_per_m2": 1.61, "rough_electron_barriers_at_the_semiconductors_upper_and_lower_faces_from_the_field_in_its_middle_eV": [0.1, 0.73], "k_mesh": [4, 4, 1], "largest_force_eV_per_angstrom": 0.083, "relaxation_settled": true, "thickest_mixed_layer_angstrom": 0.0, "contact_atoms": 32, "contact_atoms_over_3.6_angstrom_from_the_semiconductors": 24, "structure_from_the_learned_potential": {"lattice_angstrom": [[6.157, 0.0, 0.0], [0.0, 6.157, 0.0], [-1.731, -1.556, 38.281]], "species": ["Pd", "Sn", "Sn", "Pd", "Sn", "Sn", "Pd", "Pd", "Si", "Si", "Si", "Si", "C", "C", "C", "C", "Si", "Si", "Si", "Si", "C", "C", "C", "C", "Si", "Si", "Si", "Si", "C", "C", "C", "C", "Si", "Si", "Si", "Si", "C", "C", "C", "C", "Si", "Si", "Si", "Si", "C", "C", "C", "C", "Si", "Si", "Si", "Si", "C", "C", "C", "C", "Si", "Si", "Si", "Si", "C", "C", "C", "C", "Si", "Si", "Si", "Si", "C", "C", "C", "C", "Si", "Si", "Si", "Si", "C", "C", "C", "C", "Si", "Si", "Si", "Si", "Pd", "Pd", "Sn", "Sn", "Pd", "Pd", "Sn", "Sn", "Sn", "Sn", "Pd", "Pd", "Sn", "Sn", "Pd", "Pd", "Sn", "Sn", "Pd", "Pd", "Sn", "Sn", "Pd", "Pd"], "cartesian_positions_angstrom": [[0.028, 1.126, -14.666], [1.192, 3.766, -14.516], [4.262, 5.465, -14.504], [3.141, 1.969, -14.574], [1.743, 0.702, -12.681], [4.936, 2.338, -12.62], [6.129, 4.751, -12.267], [3.06, 4.471, -12.254], [1.519, 4.604, -10.41], [4.609, 4.638, -10.402], [1.922, 1.53, -10.255], [4.281, 1.564, -10.244], [1.525, 3.092, -9.278], [4.62, 6.149, -9.266], [1.553, 6.126, -9.264], [4.61, 3.125, -9.248], [0.009, 6.159, -8.193], [6.151, 3.08, -8.187], [3.071, 3.11, -8.158], [3.081, 6.137, -8.154], [-0.0, 1.54, -7.096], [3.076, 1.546, -7.092], [0.004, 4.62, -7.092], [3.077, 4.622, -7.056], [4.619, 1.54, -5.996], [1.537, 1.541, -5.994], [4.626, 4.619, -5.986], [1.533, 4.622, -5.983], [1.537, 0.004, -4.9], [1.537, 3.079, -4.902], [4.619, 0.002, -4.902], [4.62, 3.078, -4.903], [3.079, 3.079, -3.81], [3.079, 0.0, -3.81], [6.157, 3.079, -3.81], [6.157, 0.0, -3.81], [3.079, 4.618, -2.721], [3.079, 1.539, -2.721], [6.157, 4.618, -2.721], [6.157, 1.539, -2.721], [4.618, 1.539, -1.633], [4.618, 4.618, -1.633], [1.539, 1.539, -1.633], [1.539, 4.618, -1.633], [4.618, 3.079, -0.544], [4.618, 0.0, -0.544], [1.539, 3.079, -0.544], [1.539, 0.0, -0.544], [0.0, 0.0, 0.544], [0.0, 3.079, 0.544], [3.079, 0.0, 0.544], [3.079, 3.079, 0.544], [0.0, 1.539, 1.633], [0.0, 4.618, 1.633], [3.079, 1.539, 1.633], [3.079, 4.618, 1.633], [1.539, 4.618, 2.721], [1.539, 1.539, 2.721], [4.618, 4.618, 2.721], [4.618, 1.539, 2.721], [1.539, 0.0, 3.81], [1.539, 3.079, 3.81], [4.618, 0.0, 3.81], [4.618, 3.079, 3.81], [3.079, 3.075, 4.898], [3.079, -0.001, 4.896], [6.158, 3.077, 4.898], [6.157, -0.004, 4.896], [3.08, 4.617, 5.992], [0.001, 1.534, 5.992], [3.079, 1.535, 5.995], [6.158, 4.617, 5.995], [1.544, 4.612, 7.077], [4.622, 1.535, 7.077], [1.538, 1.534, 7.076], [4.616, 4.614, 7.077], [4.618, 3.076, 8.164], [1.539, 3.071, 8.165], [1.546, -0.003, 8.176], [4.623, 6.151, 8.177], [0.007, 6.089, 9.258], [3.079, 3.02, 9.246], [6.158, 3.123, 9.249], [3.085, 0.054, 9.263], [0.026, 4.616, 11.093], [3.106, 1.54, 11.096], [5.903, 1.54, 11.477], [2.824, 4.6, 11.479], [4.416, 3.353, 13.284], [1.334, 2.788, 13.283], [0.138, 5.26, 13.67], [3.215, 0.882, 13.668], [5.635, 2.235, 15.447], [2.554, 3.907, 15.448], [1.41, 0.399, 15.594], [4.489, 5.744, 15.592], [0.19, 5.227, 17.613], [3.272, 0.91, 17.616], [4.348, 3.46, 17.55], [1.27, 2.678, 17.554], [5.585, 2.18, 19.613], [2.51, 3.963, 19.614], [1.411, 0.398, 19.626], [4.5, 5.743, 19.632], [0.206, 5.237, 21.66], [3.258, 0.92, 21.634], [4.355, 3.46, 21.667], [1.267, 2.684, 21.673]]}, "structure_relaxed_in_r2scan": {"lattice_angstrom": [[6.157, 0.0, 0.0], [0.0, 6.157, 0.0], [-1.675, -1.508, 38.273]], "species": ["Pd", "Sn", "Sn", "Pd", "Sn", "Sn", "Pd", "Pd", "Si", "Si", "Si", "Si", "C", "C", "C", "C", "Si", "Si", "Si", "Si", "C", "C", "C", "C", "Si", "Si", "Si", "Si", "C", "C", "C", "C", "Si", "Si", "Si", "Si", "C", "C", "C", "C", "Si", "Si", "Si", "Si", "C", "C", "C", "C", "Si", "Si", "Si", "Si", "C", "C", "C", "C", "Si", "Si", "Si", "Si", "C", "C", "C", "C", "Si", "Si", "Si", "Si", "C", "C", "C", "C", "Si", "Si", "Si", "Si", "C", "C", "C", "C", "Si", "Si", "Si", "Si", "Pd", "Pd", "Sn", "Sn", "Pd", "Pd", "Sn", "Sn", "Sn", "Sn", "Pd", "Pd", "Sn", "Sn", "Pd", "Pd", "Sn", "Sn", "Pd", "Pd", "Sn", "Sn", "Pd", "Pd"], "cartesian_positions_angstrom": [[-0.035, 1.11, -14.764], [1.137, 3.752, -14.568], [4.224, 5.396, -14.574], [3.068, 1.873, -14.653], [1.615, 0.73, -12.706], [4.859, 2.285, -12.696], [6.146, 4.667, -12.262], [3.065, 4.514, -12.246], [1.523, 4.612, -10.398], [4.621, 4.635, -10.398], [1.898, 1.523, -10.256], [4.291, 1.566, -10.25], [1.53, 3.093, -9.281], [4.625, 6.148, -9.272], [1.556, 6.123, -9.255], [4.616, 3.123, -9.251], [0.01, 6.159, -8.195], [6.153, 3.08, -8.191], [3.076, 3.109, -8.165], [3.085, 6.136, -8.159], [0.002, 1.54, -7.096], [3.08, 1.544, -7.092], [0.004, 4.62, -7.09], [3.081, 4.62, -7.055], [4.622, 1.541, -5.998], [1.539, 1.542, -5.998], [4.628, 4.617, -5.987], [1.534, 4.621, -5.986], [1.538, 0.004, -4.899], [1.538, 3.078, -4.9], [4.62, 0.002, -4.901], [4.621, 3.077, -4.899], [3.079, 3.079, -3.81], [3.079, 0.0, -3.81], [6.157, 3.079, -3.81], [6.157, 0.0, -3.81], [3.079, 4.618, -2.721], [3.079, 1.539, -2.721], [6.157, 4.618, -2.721], [6.157, 1.539, -2.721], [4.618, 1.539, -1.633], [4.618, 4.618, -1.633], [1.539, 1.539, -1.633], [1.539, 4.618, -1.633], [4.618, 3.079, -0.544], [4.618, 0.0, -0.544], [1.539, 3.079, -0.544], [1.539, 0.0, -0.544], [0.0, 0.0, 0.544], [0.0, 3.079, 0.544], [3.079, 0.0, 0.544], [3.079, 3.079, 0.544], [0.0, 1.539, 1.633], [0.0, 4.618, 1.633], [3.079, 1.539, 1.633], [3.079, 4.618, 1.633], [1.539, 4.618, 2.721], [1.539, 1.539, 2.721], [4.618, 4.618, 2.721], [4.618, 1.539, 2.721], [1.539, 0.0, 3.81], [1.539, 3.079, 3.81], [4.618, 0.0, 3.81], [4.618, 3.079, 3.81], [3.079, 3.077, 4.902], [3.079, 0.0, 4.9], [6.158, 3.079, 4.902], [6.157, -0.001, 4.9], [3.08, 4.618, 5.994], [0.002, 1.537, 5.994], [3.081, 1.536, 5.998], [6.159, 4.619, 5.998], [1.547, 4.616, 7.09], [4.625, 1.539, 7.09], [1.536, 1.538, 7.087], [4.615, 4.617, 7.087], [4.623, 3.082, 8.177], [1.544, 3.073, 8.177], [1.544, 0.003, 8.189], [4.622, 6.151, 8.188], [0.005, 6.072, 9.274], [3.084, 3.012, 9.266], [6.164, 3.137, 9.268], [3.086, 0.084, 9.275], [0.058, 4.626, 11.118], [3.132, 1.529, 11.118], [5.931, 1.516, 11.462], [2.86, 4.63, 11.459], [4.431, 3.312, 13.222], [1.355, 2.833, 13.209], [0.112, 5.242, 13.679], [3.182, 0.895, 13.676], [5.661, 2.223, 15.407], [2.583, 3.912, 15.399], [1.418, 0.329, 15.62], [4.495, 5.805, 15.61], [0.154, 5.194, 17.621], [3.245, 0.945, 17.62], [4.32, 3.46, 17.491], [1.247, 2.682, 17.487], [5.588, 2.169, 19.537], [2.5, 3.984, 19.541], [1.405, 0.38, 19.575], [4.487, 5.769, 19.601], [0.172, 5.232, 21.573], [3.209, 0.939, 21.56], [4.317, 3.451, 21.59], [1.223, 2.713, 21.612]]}}], "notes_on_the_results": {"notes": ["the search could add or remove atoms at the chemical potentials given, as if from a reservoir, and the interface energy includes what that gained; had the two crystals been their only source, with pure elements left over, the same cells would give 2.09 J/m², or less if those elements reacted in turn"]}, "run_times": ["structure search with the learned potential PET-MAD, 2 runs (108 to 206 atoms): 425 to 855 s each on 16 vCPUs (Intel Xeon).", "r²SCAN relaxation in our DFT code, 2 runs (108 to 206 atoms): 61 to 331 s each on 16 vCPUs (AMD EPYC, Intel Xeon).", "r²SCAN single point in our DFT code (206 atoms): 742 s on 16 vCPUs (Intel Xeon).", "r²SCAN single point in our DFT code (108 atoms): 61 s on 16 vCPUs (AMD EPYC)."]}